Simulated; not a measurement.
{"formula": "Cs3Pr2PmS6", "space_group": "C2/m", "property": "point defect", "of": {"defect": "Pr on Pm's site"}, "method": {"name": "HSE06 supercell at one k-point, with the atoms held where r²SCAN+rVV10 left them after a search in PBEsol, and corrected for its size, with the 4f electrons of Pr held in the core, as many as Pr³⁺ has", "program": "VASP 6.6.1, with our DFT code for the band gap and the permittivities, and pydefect 0.10.1 for the correction", "known_error": "This sort of defect wasn't checked systematically, but donors' levels deeper than 0.1 eV were 0.3 eV from measured ones on average, and anion vacancies' 0.5 eV; any level at which the 4f shell of Pr gains or loses an electron is missing, and so is any charge that needs one; it binds localised holes less deeply than our study in r²SCAN, by up to 2 eV in the widest gaps."}, "notes": ["Charges from +2 to −2 were calculated, in a supercell of 48 atoms whose images lie 11.9 Å apart. There, at one mean-value k-point, away from Γ, VASP relaxed 15 defect structures with PBEsol, and then, with r²SCAN+rVV10, the best at each charge that the defect held. A relaxation stops, often at its first step in the second functional, once it is predicted to gain under 4 meV more in the first or 8 meV in the second, and that gain is counted. One that runs out of steps may have up to 50 meV left. The size correction (after Kumagai and Oba) uses a static permittivity of 8.7 to 14.4 by axis.", "VASP then ran HSE06 on three of the defect's structures and on the perfect cell, with the atoms held. Those are the states that were stable in r²SCAN or might become so, and the hybrid hasn't tested any other charge. The valence-band top is the perfect cell's highest level, moved by r²SCAN's step from its k-point to the true top, and the gap of 3.0 eV is HSE06's by our DFT code. The 4f electrons of Pr and Pm are held in the core, so any band edge, level or trapping that they would bring is left out.", "An electron that might trap itself beside it wasn't sought. This Pr has no valence electron left to give once the defect's charge is 0, so at +2 the further holes are on the host's atoms. Only the nearest neighbours are listed, so longer bonds may be left out.", "The remaining notes are on the crystal's structure and ground state.", "Pr and Pm are calculated as trivalent, with their 4f electrons held in the core, so those moments and levels are left out. Their PAW files are pslibrary's, regenerated with an added f projector that was set by agreement with VASP.", "The gap in r²SCAN+rVV10 is usually too narrow, but the 4f levels that are left out, above all Pr's and Tb's, can really lie inside a wide gap, and make the real one narrower still."], "caution": "Some of these results are doubtful; see the notes after them.", "values": {"host_band_gap_eV": 3.0, "stable_charges": [2, 0], "transition_levels": [{"charges": "+2/0", "above_valence_band_eV": 0.15, "below_conduction_band_eV": 2.85}]}, "structure": {"cell": {"a": 7.309, "b": 12.66, "c": 8.42, "beta": 106.81}, "sites": [["Cs", "2a", 0, 0, 0], ["Cs", "4g", 0, 0.3327, 0], ["Pr", "4h", 0, 0.1667, 0.5], ["Pm", "2d", 0, 0.5, 0.5], ["S", "4i", 0.2336, 0, 0.6893], ["S", "8j", 0.2278, 0.3352, 0.6891]], "relaxed_in": "r²SCAN+rVV10", "starting_structure": "a calculated one from the Alexandria database"}, "ground_state": {"method": "r²SCAN+rVV10", "program": "our DFT code", "energy_above_hull_meV_per_atom": 3, "magnetic_order_without_4f_moments": "none"}, "notes_on_the_results": {"notes": ["As the Fermi level rises through the gap, the defect's charge goes from +2 to 0. (+2/0) lies 0.15 eV above the valence-band top and 2.85 eV below the conduction-band bottom. It takes more than one electron at once (negative U), and there the charge +1 lies 0.33 eV higher. No negative state was found to be stable in the gap.", "Counting from the valence-band top, the study from r²SCAN+rVV10's energies, in the same gap, has (+1/0) at 0.05 eV. That study's energy at a charge of +1 isn't plain r²SCAN's, whose self-interaction tends to spread a carrier. The trapped hole's energy is taken from its orbital, as calculated in the same structure without that carrier.", "At a charge of 0, it has 6 S at 2.88 Å, where Pm had 6 S at 2.85 Å. At a charge of +2, it has 6 S at 2.71 to 2.89 Å, where Pm had 6 S at 2.85 Å, and lies 0.5 Å off the site, and 2 S atoms have moved 0.9 Å off their sites, and two S have formed a bond of 2.15 Å.", "That near the valence-band top, and at so high a charge, (+2/0) may not lie in the gap at all, given the error of the correction for the cell's size.", "HSE06 often makes so wide a gap too narrow, by a few tenths of an eV or, in the widest, by over 2 eV, so levels may lie further from one edge or both than is given, and one just inside the true gap may be missed."]}, "run_times": {"this_property": ["Our DFT code, r²SCAN single point, 2 runs (12 atoms): 15 s (30 k-points) and 28 s (100 k-points) on 4 vCPUs (Intel Xeon).", "Our DFT code, r²SCAN single point with band energies, 2 runs (12 atoms, 30 k-points): 12 s (bands at 77 k-points) and 14 s (bands at 51 k-points) on 16 vCPUs (Intel Xeon).", "Our DFT code, r²SCAN single point with band energies, 2 runs (12 atoms): 18 s (48 k-points, bands at 4 k-points) and 29 s (30 k-points, bands at 36 k-points) on 4 vCPUs (Intel Xeon).", "Our DFT code, HSE06 single point with band energies (12 atoms, 30 k-points, bands at 5 k-points): 2.4 min on 16 vCPUs (AMD EPYC).", "Our DFT code, r²SCAN DFPT Γ-point phonons, permittivity and Born charges with their ground state (12 atoms, 45 k-points, 288-point k-mesh for the field's response in a reduced basis, 336-point k-mesh for the sum of the electric susceptibility): 4.1 min on 16 vCPUs (AMD EPYC).", "pydefect, finite-size charge corrections, 18 runs: 1 to 3 s each on 4 vCPUs (AMD EPYC), summing to 27 s.", "Its runs, timed or not, include those on the perfect crystal, and the semilocal search for the defect's structures."]}}